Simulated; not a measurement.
{"formula": "Ba3SrIr2O9", "space_group": "P-3m1", "property": "electric field gradients and quadrupole couplings", "method": {"name": "r²SCAN", "program": "dft", "known_error": "These runs use the DFT code's usual PAW data, as the ground state did."}, "notes": ["The gradients are for atoms at rest. Vzz is the tensor's principal value of largest size. A coupling is the size of eQVzz/h, for the isotope's tabulated quadrupole moment Q (Stone, IAEA, INDC(NDS)-0833, 2021). A site's number counts its element's sites in the structure's order.", "Spin–orbit coupling is left out, which can move the gradients at and beside Ir. In our tests it moved some heavy elements' by next to nothing, and Bi's in Bi₂Se₃ by over half.", "The gradients are those of the magnetic state, whose order, uneven filling of the orbitals or slight distortion can give a site a gradient or an asymmetry that the structure's symmetry forbids. Where it makes a site's atoms differ, the largest is given. An NQR line leaves out the hyperfine field of that order, which would split it.", "The gradient at Ir depends on how its open d shell is filled, which spin–orbit coupling, left out here, can change. In our tests on four salts of Fe with nearly degenerate d orbitals, the splittings were mostly 1.6 to 3 times too large.", "The remaining notes are on the crystal's structure and ground state.", "Without a U, r²SCAN can turn an insulating oxide or halide with moments into a metal.", "The magnetic orders were compared without spin–orbit coupling, which is strong on Ir, and can change which is lowest.", "r²SCAN can give a metal moments that are too large, or that the real one lacks, and can choose the wrong order."], "caution": "Some of these results are doubtful; see the notes after them.", "values": {"sites": {"Ba1": {"Vzz_1e21_V_per_m2": -0.62, "asymmetry": 0.0, "isotope": "137Ba", "quadrupole_coupling_size_MHz": 3.57, "highest_NQR_line_MHz": 1.78}, "Ba2": {"Vzz_1e21_V_per_m2": 2.04, "asymmetry": 0.0, "isotope": "137Ba", "quadrupole_coupling_size_MHz": 11.6, "highest_NQR_line_MHz": 5.81}, "Sr": {"Vzz_1e21_V_per_m2": -4.06, "asymmetry": 0.0, "isotope": "87Sr", "quadrupole_coupling_size_MHz": 30.0, "highest_NQR_line_MHz": 4.99}, "Ir": {"Vzz_1e21_V_per_m2": -3.79, "asymmetry": 0.0, "Vzz_axis": "along c", "isotope": "191Ir", "quadrupole_coupling_size_MHz": 74.9, "highest_NQR_line_MHz": 37.4}, "O1": {"Vzz_1e21_V_per_m2": 10.2, "asymmetry": 0.04, "isotope": "17O", "quadrupole_coupling_size_MHz": 6.33, "highest_NQR_line_MHz": 1.9}, "O2": {"Vzz_1e21_V_per_m2": 9.46, "asymmetry": 0.03, "isotope": "17O", "quadrupole_coupling_size_MHz": 5.85, "highest_NQR_line_MHz": 1.76}}}, "structure": {"cell": {"a": 5.889, "c": 7.355}, "sites": [["Ba", "1a", 0, 0, 0], ["Ba", "2d", "1/3", "2/3", 0.3233], ["Sr", "1b", 0, 0, 0.5], ["Ir", "2d", "1/3", "2/3", 0.8472], ["O", "3e", 0.5, 0, 0], ["O", "6i", 0.1813, 0.8187, 0.6962]], "relaxed_in": "r²SCAN", "starting_structure": "a calculated one from the Alexandria database"}, "ground_state": {"method": "r²SCAN", "program": "dft", "energy_above_hull_meV_per_atom": 9, "magnetic_order": "ferromagnetic", "kind_of_order_is_decided_in_this_method": false}, "notes_on_the_results": {"notes": ["By Löwdin's projections in the DFT code, Ir's d orbitals hold 6.78 electrons, and dxy + dx²−y² − (dxz + dyz)/2 − dz² is −0.04, with z along the axis of Vzz. These counts move charge from anions to cations, so they compare only between sites with like neighbours, and to about 0.03 electron. A positive imbalance makes Vzz more positive, but uneven p orbitals, which aren't counted, often outweigh it.", "The gradient at Ir is less sure than the known error says.", "At Ba1, Ba2, Sr, O1 and O2, a coarser mesh of k-points may change the gradient by up to a quarter, or by 0.04 × 10²¹ V/m² where it is small.", "The remaining notes are on the crystal's structure and ground state.", "The magnetic order is undecided, since the lowest states are too close to rank with confidence.", "The Ir ions lie on a symmetry axis and, by a rough count from the net moment, may have their d level partly filled, and no run started from a Jahn–Teller distortion that alternates from ion to ion. So r²SCAN could have missed a gap that needs such a distortion, or an order of the orbitals or charges.", "Spin–orbit coupling takes the ground state's density of states at the Fermi level from 0.16 to 0.20 per eV per atom.", "By the formula's charges, its Ir has four 5d electrons, and in an octahedron spin–orbit coupling usually leaves such an ion with no moment (J = 0). So the real crystal may well have no moments on Ir, and no order of them. In our tests K₂OsBr₆ and Ba₂YIrO₆ kept their moments even with the coupling, though both are really non-magnetic (Warzanowski et al., doi:10.1103/PhysRevB.108.125120, 2023; and Hammerath et al., arXiv:1707.06027, 2017)."]}, "run_times": {"this_property": ["r²SCAN single point with electric field gradients (15 atoms, 972 k-points, spin-polarised): 2.0 min on 4 vCPUs (Intel Xeon).", "r²SCAN single point with electric field gradients on a coarser k-mesh as a check (15 atoms, 525 k-points, spin-polarised): 62 s on 4 vCPUs (Intel Xeon).", "r²SCAN single point (15 atoms, 576 k-points, spin-polarised): 28 s on 16 vCPUs (AMD EPYC).", "Together these used 20 vCPU-minutes."]}}